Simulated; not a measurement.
{"material": "amorphous Sc₀.₆Nb₀.₄O₁.₉ on GaN", "family": "amorphous insulators on GaN and silicon carbide", "design": {"channel": "GaN", "host": "Sc", "guest": "Nb", "share": 0.4, "nitrogen": 0}, "what": "one cell of amorphous Sc₀.₆Nb₀.₄O₁.₉", "formula": "Nb14Sc22O68", "method": "Quenched from the melt with the learned potential PET-MAD, which also gave the vibrations, and relaxed with its cell in r²SCAN (our DFT code). The gap with vibrations is from one snapshot, so its difference from the gap at rest is noisy. A gap is at Γ. It passes over one filled level for every 20 anions, and up to as many empty ones that are spread over fewer than ten atoms. The number of empty levels that are passed over is 2 in r²SCAN, 3 in HSE06, and in dielectric-dependent PBE0 2 at rest and 2 in the snapshot. So those four gaps may not all end on the same level. With 2 empty levels passed over in each, and the same filled ones, the gaps would be 3.74, 4.81, 5.32 and 5.19 eV. Our DFT code is version 0.2.0, and VASP is version 6.6.1, in our patched build r10. PET-MAD gives forces in two ways, as the gradient of its energy and by a quicker direct prediction, which needn't agree with it. This cell was quenched with the gradient, and the glasses in the method's own check against measurements with the direct forces. The optical permittivity is from r²SCAN in VASP.", "check_against_measurements": {"summary": "Barriers for holes were compared with 18 photoemission values from three groups, mostly of simple oxides on GaN. A change of insulator within one group's values was 0.63 eV off, against 1.03 eV for predicting no change, but among the metal oxides alone it was hardly better than predicting no change. Barriers for electrons failed the same check (1.6 eV off, no better than no change), and oxynitrides, the interface's own dipole and the other properties are unchecked.", "properties": {"barrier for holes": {"bar": "missed, with an error in a change of 0.63 eV, where 0.5 was allowed and predicting no change gives 1.03", "least_change_taken_as_resolved": "0.65 eV"}}, "failed": {"barrier for electrons": "an error in a change of 1.63 eV, against a bar of 0.50 and 1.60 for predicting no change"}}, "known_limit": "Against 12 measured cases on GaN and SiC, ten of this method's conduction edges were within about 0.8 eV, as often high as low. MgO's was about 3 eV too low, and that of an oxide of Al and Ti 1.5 eV too high. So a change in the barrier for electrons between insulators was no better than predicting none.", "caveats": ["By our own rule, a cell is partly crystallised if its cations' strongest Bragg peak is over half a perfect crystal's. Glassy ones have 0.15 to 0.4 of it, and some lie between.", "The hybrid's gaps of these glasses can miss those of real films by about 2 eV either way. Silica's is 9.9 eV against a measured 8.9 (Afanas'ev and Stesmans, 2000), and MgO's barriers on GaN are 2.3 eV for holes and 0.1 for electrons, against a measured 1.2 and 2.8 (Supardan and colleagues, 2019)."], "quench_ps": 14.4, "partly_crystallised": false, "density_g_cm3": 4.182, "optical_permittivity_zz": 4.499, "gap_ev": {"r2scan": 3.744, "hse06": 4.916, "dielectric_dependent_pbe0": 5.322, "dielectric_dependent_pbe0_with_vibrations": 5.194}, "cations": {"Nb": {"anions_around": 5.643, "median_bond_angstrom": 1.956}, "Sc": {"anions_around": 6.182, "median_bond_angstrom": 2.117}}, "largest_force_left_ev_angstrom": 0.044, "structure_from_learned_potential": {"lattice_angstrom": [[11.034, 0.0, 0.0], [0.0, 11.034, 0.0], [0.0, 0.0, 11.034]], "sites_fractional": [["O", 0.6557, 0.1106, 0.4334], ["O", 0.9281, 0.0249, 0.3563], ["Sc", 0.3538, 0.4481, 0.0949], ["O", 0.7197, 0.562, 0.7576], ["Nb", 0.5735, 0.996, 0.308], ["Sc", 0.6145, 0.2317, 0.0612], ["O", 0.1869, 0.1194, 0.3034], ["O", 0.7, 0.3925, 0.4679], ["Sc", 0.2703, 0.9431, 0.2604], ["O", 0.7233, 0.6804, 0.9562], ["O", 0.7662, 0.625, 0.5021], ["O", 0.1023, 0.5625, 0.1722], ["Sc", 0.5925, 0.7251, 0.8326], ["O", 0.6351, 0.8756, 0.4326], ["O", 0.4599, 0.5961, 0.7998], ["Sc", 0.3499, 0.2182, 0.2862], ["Nb", 0.8719, 0.6233, 0.8389], ["O", 0.0054, 0.3512, 0.1897], ["Sc", 0.3847, 0.5037, 0.3856], ["O", 0.4353, 0.2725, 0.1265], ["Sc", 0.9388, 0.6411, 0.5465], ["O", 0.3067, 0.7998, 0.1355], ["Nb", 0.9987, 0.8923, 0.6735], ["Nb", 0.9877, 0.8624, 0.3293], ["O", 0.3128, 0.0384, 0.0963], ["Sc", 0.795, 0.0101, 0.5057], ["O", 0.0319, 0.7104, 0.3969], ["O", 0.0167, 0.1047, 0.0893], ["O", 0.3019, 0.1556, 0.5618], ["O", 0.089, 0.7563, 0.6294], ["O", 0.439, 0.4623, 0.5595], ["Sc", 0.6938, 0.7092, 0.3636], ["O", 0.7563, 0.1826, 0.8706], ["Nb", 0.0045, 0.968, 0.9969], ["O", 0.6411, 0.6643, 0.1872], ["O", 0.4987, 0.5522, 0.043], ["Sc", 0.8949, 0.3404, 0.4988], ["Nb", 0.6658, 0.2776, 0.3516], ["O", 0.3775, 0.5902, 0.2208], ["O", 0.5945, 0.3527, 0.6857], ["O", 0.8967, 0.7866, 0.7746], ["Nb", 0.9759, 0.4792, 0.0814], ["Nb", 0.307, 0.6497, 0.7934], ["O", 0.8942, 0.8522, 0.5374], ["Sc", 0.678, 0.5063, 0.0676], ["O", 0.5305, 0.1234, 0.944], ["O", 0.2237, 0.5614, 0.4269], ["Nb", 0.6292, 0.0738, 0.7971], ["O", 0.6243, 0.3729, 0.9566], ["O", 0.9674, 0.0641, 0.5924], ["O", 0.0692, 0.8618, 0.1813], ["O", 0.5, 0.1307, 0.6954], ["Sc", 0.817, 0.7355, 0.102], ["Sc", 0.732, 0.3725, 0.8114], ["O", 0.4159, 0.0454, 0.3325], ["O", 0.9842, 0.0064, 0.8275], ["O", 0.8412, 0.4663, 0.9442], ["O", 0.1432, 0.9166, 0.4114], ["O", 0.8345, 0.2451, 0.3451], ["Sc", 0.624, 0.5388, 0.5905], ["O", 0.2021, 0.519, 0.7338], ["O", 0.2778, 0.384, 0.2737], ["O", 0.5404, 0.8677, 0.2049], ["Sc", 0.1492, 0.7112, 0.0723], ["Nb", 0.3277, 0.0297, 0.6803], ["O", 0.656, 0.3628, 0.2015], ["O", 0.8607, 0.9001, 0.036], ["O", 0.4359, 0.9291, 0.6009], ["O", 0.6411, 0.1153, 0.206], ["O", 0.313, 0.0538, 0.8492], ["Sc", 0.2023, 0.7379, 0.4753], ["O", 0.0668, 0.434, 0.9394], ["Nb", 0.4488, 0.302, 0.6151], ["Nb", 0.4743, 0.7055, 0.132], ["O", 0.3155, 0.8193, 0.7975], ["Nb", 0.1765, 0.3732, 0.8214], ["O", 0.4784, 0.2882, 0.4073], ["Sc", 0.9089, 0.1623, 0.7448], ["O", 0.1695, 0.9768, 0.6465], ["O", 0.338, 0.6974, 0.6003], ["O", 0.957, 0.5583, 0.716], ["Sc", 0.0008, 0.1803, 0.2638], ["O", 0.4788, 0.7823, 0.978], ["O", 0.8315, 0.8008, 0.277], ["Sc", 0.3267, 0.8984, 0.968], ["O", 0.5327, 0.6332, 0.4269], ["O", 0.7535, 0.0608, 0.6728], ["O", 0.6171, 0.9134, 0.8228], ["O", 0.1407, 0.8654, 0.9629], ["O", 0.5813, 0.7223, 0.6439], ["O", 0.8517, 0.3154, 0.6734], ["O", 0.0831, 0.2517, 0.7606], ["Nb", 0.4679, 0.7754, 0.5247], ["O", 0.9707, 0.6633, 0.9936], ["O", 0.9744, 0.4889, 0.4555], ["Sc", 0.1089, 0.4535, 0.3365], ["O", 0.3362, 0.317, 0.7347], ["O", 0.2762, 0.3352, 0.9633], ["O", 0.8409, 0.5532, 0.1604], ["Sc", 0.3581, 0.1708, 0.986], ["O", 0.3539, 0.8108, 0.3906], ["O", 0.2604, 0.6173, 0.9598], ["Sc", 0.132, 0.1005, 0.4891], ["O", 0.0564, 0.2629, 0.4315]]}, "structure_after_r2scan": {"lattice_angstrom": [[11.141, -0.073, 0.097], [-0.073, 11.065, 0.089], [0.097, 0.089, 10.883]], "sites_fractional": [["O", 0.6573, 0.0856, 0.4315], ["O", 0.9596, 0.0311, 0.3522], ["Sc", 0.3701, 0.4363, 0.1102], ["O", 0.7173, 0.5609, 0.7621], ["Nb", 0.579, 0.9911, 0.3002], ["Sc", 0.6302, 0.2233, 0.0514], ["O", 0.2002, 0.1274, 0.3023], ["O", 0.7172, 0.3931, 0.463], ["Sc", 0.2928, 0.9429, 0.2526], ["O", 0.7197, 0.6827, 0.9573], ["O", 0.7767, 0.6288, 0.5104], ["O", 0.0901, 0.5658, 0.1766], ["Sc", 0.5868, 0.7194, 0.8334], ["O", 0.6167, 0.8439, 0.4089], ["O", 0.4464, 0.5965, 0.7955], ["Sc", 0.3639, 0.2223, 0.2993], ["Nb", 0.8679, 0.6264, 0.8429], ["O", 0.9886, 0.3529, 0.1966], ["Sc", 0.3716, 0.5246, 0.3982], ["O", 0.4433, 0.2654, 0.1316], ["Sc", 0.9482, 0.6335, 0.5529], ["O", 0.2938, 0.7969, 0.1314], ["Nb", 0.0, 0.8968, 0.6721], ["Nb", 0.9863, 0.8625, 0.3264], ["O", 0.3135, 0.0333, 0.0856], ["Sc", 0.8238, 0.0513, 0.4961], ["O", 0.0267, 0.717, 0.4009], ["O", 0.0213, 0.1072, 0.0836], ["O", 0.3054, 0.1532, 0.5712], ["O", 0.0897, 0.7573, 0.633], ["O", 0.3766, 0.4113, 0.5481], ["Sc", 0.7032, 0.6879, 0.3562], ["O", 0.7502, 0.1854, 0.8814], ["Nb", 0.9996, 0.9681, 0.9985], ["O", 0.6309, 0.6739, 0.1859], ["O", 0.4983, 0.5575, 0.0407], ["Sc", 0.9024, 0.336, 0.5075], ["Nb", 0.6732, 0.2719, 0.3548], ["O", 0.3753, 0.5903, 0.2203], ["O", 0.583, 0.3629, 0.6816], ["O", 0.893, 0.7843, 0.7668], ["Nb", 0.9602, 0.4859, 0.0937], ["Nb", 0.3007, 0.6531, 0.7693], ["O", 0.9058, 0.8804, 0.532], ["Sc", 0.6731, 0.5106, 0.072], ["O", 0.5309, 0.1223, 0.94], ["O", 0.2074, 0.5734, 0.4215], ["Nb", 0.6309, 0.0683, 0.7946], ["O", 0.6162, 0.3764, 0.9604], ["O", 0.979, 0.0966, 0.5956], ["O", 0.0355, 0.8511, 0.1614], ["O", 0.4995, 0.1161, 0.6937], ["Sc", 0.8107, 0.7501, 0.1006], ["Sc", 0.7224, 0.3748, 0.813], ["O", 0.4258, 0.047, 0.3305], ["O", 0.981, 0.004, 0.8233], ["O", 0.8339, 0.467, 0.9568], ["O", 0.156, 0.9083, 0.3829], ["O", 0.8395, 0.2142, 0.3846], ["Sc", 0.6384, 0.5368, 0.589], ["O", 0.2078, 0.507, 0.7359], ["O", 0.2897, 0.387, 0.2873], ["O", 0.5218, 0.8773, 0.1864], ["Sc", 0.1371, 0.713, 0.0662], ["Nb", 0.3292, 0.006, 0.6832], ["O", 0.678, 0.3524, 0.199], ["O", 0.8461, 0.9137, 0.0268], ["O", 0.4397, 0.9245, 0.5787], ["O", 0.6567, 0.1071, 0.1991], ["O", 0.3111, 0.0539, 0.8453], ["Sc", 0.204, 0.7462, 0.4698], ["O", 0.0642, 0.4534, 0.9519], ["Nb", 0.4318, 0.2892, 0.6417], ["Nb", 0.465, 0.7118, 0.1298], ["O", 0.3195, 0.8368, 0.7713], ["Nb", 0.1733, 0.377, 0.8476], ["O", 0.5088, 0.2735, 0.4015], ["Sc", 0.9101, 0.1697, 0.7577], ["O", 0.1684, 0.9732, 0.6311], ["O", 0.3396, 0.6854, 0.5858], ["O", 0.9578, 0.5555, 0.7265], ["Sc", 0.0231, 0.181, 0.2593], ["O", 0.4676, 0.7807, 0.9684], ["O", 0.824, 0.8122, 0.2821], ["Sc", 0.3171, 0.8941, 0.9583], ["O", 0.5419, 0.6067, 0.4381], ["O", 0.7603, 0.0723, 0.6741], ["O", 0.6191, 0.9083, 0.8188], ["O", 0.1339, 0.8707, 0.9536], ["O", 0.5795, 0.7173, 0.6434], ["O", 0.8514, 0.3215, 0.6841], ["O", 0.0793, 0.2553, 0.7936], ["Nb", 0.4817, 0.7747, 0.5136], ["O", 0.9582, 0.6704, 0.9951], ["O", 0.9761, 0.4879, 0.4574], ["Sc", 0.1103, 0.449, 0.3382], ["O", 0.3417, 0.2996, 0.7832], ["O", 0.2641, 0.339, 0.9964], ["O", 0.831, 0.5688, 0.1757], ["Sc", 0.3606, 0.1748, 0.9816], ["O", 0.3657, 0.7924, 0.3778], ["O", 0.2433, 0.6527, 0.9344], ["Sc", 0.1408, 0.1105, 0.4886], ["O", 0.0689, 0.2729, 0.4256]]}, "run_times": ["r²SCAN and HSE06 on the channel's crystal in our DFT code (4 atoms): 11 s on 16 vCPUs (Intel Xeon).", "melt and quench of the insulator on the channel with PET-MAD, 10 runs (287 atoms): 770 to 1,794 s each on 16 vCPUs (AMD EPYC, Intel Xeon).", "r²SCAN relaxation of the stack in our DFT code, 10 runs (377 atoms): 385 to 1,036 s each on 16 vCPUs (AMD EPYC, Intel Xeon).", "melt, quench and vibrations of the glass with PET-MAD, on its energy's gradient, 6 runs (104 atoms): 3,013 to 3,634 s each on 4 vCPUs (AMD EPYC).", "r²SCAN relaxation of the glass in our DFT code, 6 runs (104 atoms): 134 to 355 s each on 16 vCPUs (AMD EPYC, Intel Xeon).", "levels of the glass in our DFT code, once with HSE06 and twice with dielectric-dependent PBE0, 6 runs (104 atoms): 262 to 483 s each on 16 vCPUs (AMD EPYC, Intel Xeon)."]}